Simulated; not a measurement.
{"formula": "Be2(BO3)(OH)", "space_group": "Pbca", "property": "relaxed structure and ground state", "method": {"name": "revPBE", "program": "dft", "in_general": "The crystal is relaxed with density functional theory in a plane-wave PAW code, using revPBE, a GGA functional, with spin. DFT starts from a learned potential's guess (PET-MAD or PET-OMat) where that lies near the starting structure, and from the starting structure too where the guess goes far. A few collinear magnetic orders are tried wherever a moment survives, and the relaxation keeps the starting symmetry unless such an order lowers it. All this is at 0 K, for perfectly ordered crystals, without zero-point energy, spin–orbit coupling, a Hubbard U or long-range dispersion forces."}, "structure": {"cell": {"a": 4.489, "b": 10.076, "c": 12.458}, "sites": [["Be", "8c", 0.2234, 0.2423, 0.068], ["Be", "8c", 0.2379, 0.0098, 0.1888], ["H", "8c", 0.0458, 0.1749, 0.719], ["B", "8c", 0.2259, 0.113, 0.3903], ["O", "8c", 0.0824, 0.6097, 0.1063], ["O", "8c", 0.118, 0.691, 0.4626], ["O", "8c", 0.1211, 0.5434, 0.3117], ["O", "8c", 0.2072, 0.1505, 0.6701]], "relaxed_in": "revPBE", "starting_structure": "a calculated one from the Materials Project", "before_relaxation": {"space_group": "Pbca", "cell": {"a": 4.431, "b": 9.731, "c": 12.124}, "sites": [["Be", "8c", 0.222, 0.2354, 0.068], ["Be", "8c", 0.2397, 0.0004, 0.1893], ["H", "8c", 0.0369, 0.1876, 0.7247], ["B", "8c", 0.2262, 0.1046, 0.3938], ["O", "8c", 0.0829, 0.5985, 0.1021], ["O", "8c", 0.118, 0.6865, 0.4662], ["O", "8c", 0.1188, 0.5357, 0.3127], ["O", "8c", 0.2042, 0.1638, 0.6757]]}}, "values": {"volume_Å3_per_atom": 8.8, "density_g_per_cm3": 2.21, "formation_energy_eV_per_atom": -2.231, "band_gap_eV": 5.91, "least_direct_gap_eV": 5.91, "magnetic_order": "none"}, "notes_on_the_results": {"notes": ["Relaxed Be₂(BO₃)(OH): space group Pbca, 64 atoms in the primitive cell, 8.80 Å³ per atom, 2.21 g/cm³", "Neighbours: Be1 and Be2 have 4 O at 1.64 to 1.69 Å [BeO₄ tetrahedron, angles 105 to 116°]. H has 1 O at 0.98 Å, and faces 1 O at 2.07 Å (O–H···O 159°). B has 3 O (1 at 1.38 and 2 at 1.39 Å). O1, O2 and O3 have 1 B at 1.38 to 1.39 Å and 2 Be at 1.64 to 1.69 Å. O4 has 1 H at 0.98 Å and 2 Be at 1.65 and 1.67 Å (Be–O–Be 137°). The shortest Be–Be distance is 2.71 Å.", "Formation energy: −2.231 eV per atom, from hcp Be (space group P6_3/mmc), H₂ molecules, α-rhombohedral B (space group R-3m) and O₂ molecules.", "Magnetism: no moments survive from a start with parallel spins.", "Band gap (revPBE): 5.91 eV, direct, at Γ."]}, "run_times": {"this_calculation": ["The learned potential PET-MAD, first guess at the structure, which DFT may not use (64 atoms): 17 s on 4 vCPUs (AMD EPYC).", "revPBE single point, 2 runs (64 atoms): 7 s (20 k-points, spin-polarised) and 39 s (72 k-points) on 16 vCPUs.", "revPBE relaxation (64 atoms, 20 k-points, 7 steps): 17 s on 16 vCPUs (AMD EPYC).", "revPBE single point with band energies (64 atoms, 20 k-points, bands at 46 k-points): 11 s on 16 vCPUs (AMD EPYC).", "revPBE single point with band energies (64 atoms, 20 k-points, bands at 4 k-points): 42 s on 4 vCPUs (AMD EPYC).", "Together these used 24 vCPU-minutes."]}}